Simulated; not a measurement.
{"formula": "ZnFeGe2O6", "space_group": "P2_1/c", "property": "band gap", "method": {"name": "HSE06, without phonons or spin–orbit coupling", "program": "dft", "known_error": "In our tests on 44 magnetic insulators of 3d metals, HSE06 missed the measured gap, mostly an edge of absorption, by 0.7 eV on average, and was usually too wide."}, "notes": ["Coordinates of k are in the reciprocal axes of the conventional cell.", "The remaining notes are on the crystal's structure and ground state.", "r²SCAN+U can choose the wrong magnetic order, or give one to a crystal that really has none."], "values": {"band_gap_eV": 1.64, "gap_type": "direct", "valence_top_at": "Γ", "conduction_bottom_at": "Γ", "least_direct_gap_eV": 1.64, "sizes_of_the_largest_moments_within_atomic_spheres_μB": {"Fe": 3.46}}, "structure": {"cell": {"a": 9.703, "b": 9.204, "c": 5.431, "beta": 103.61}, "sites": [["Zn", "4e", 0.2437, 0.002, 0.4589], ["Fe", "4e", 0.2475, 0.6546, 0.4662], ["Ge", "4e", 0.058, 0.1647, 0.8155], ["Ge", "4e", 0.4522, 0.1587, 0.2555], ["O", "4e", 0.1108, 0.1827, 0.1534], ["O", "4e", 0.1278, 0.6663, 0.7587], ["O", "4e", 0.1416, 0.0147, 0.7282], ["O", "4e", 0.364, 0.6604, 0.1811], ["O", "4e", 0.3691, 0.5087, 0.7111], ["O", "4e", 0.3813, 0.2153, 0.514]], "relaxed_in": "r²SCAN+U (U = 2.5 eV on Fe)", "starting_structure": "a calculated one from the Materials Project"}, "ground_state": {"method": "r²SCAN+U", "program": "dft", "energy_above_hull_meV_per_atom": 29, "band_gap_eV": 1.11, "magnetic_order": "antiferromagnetic"}, "notes_on_the_results": {"notes": ["The valence bands are as high at the zone-boundary point k = (0.5, 0.5, 0), to within 0.01 eV."]}, "run_times": {"this_property": ["HSE06 single point with band energies (40 atoms, 20 k-points, bands at 6 k-points, spin-polarised): 3.0 min on 32 vCPUs (Intel Xeon)."]}}